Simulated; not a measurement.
{"formula": "Cr3Pt", "space_group": "Pm-3n", "property": "lattice thermal conductivity", "of": {"temperature_K": 600}, "method": {"name": "the phonons' Boltzmann equation with three-phonon, four-phonon and isotope scattering but none by electrons or spins, and wave-like tunnelling between branches, on forces from r²SCAN", "program": "The DFT code, phono3py 4.13 and FourPhonon 1.3, with our own scripts for the force constants", "known_error": "In our test on six metals, against the lattice's part in published calculations that have the electrons' scattering, three came within 15% and three were about 2 to 4 times too high, and four carbides and nitrides that we checked for their high values were 4 to 9 times too high."}, "notes": ["The conductivity is a mean over directions, for the perfect lattice as it is at 0 K, whether or not that survives to this temperature.", "The force constants were fitted to the forces in 62 randomly displaced supercells, without the long-range forces of Born charges, which need a gap.", "In r²SCAN the crystal has no gap, or one of under 0.1 eV. Heat that electrons carry, which is most of a good metal's, is left out, and so is their scattering of phonons. In our test, InAs, InSb and black phosphorus, whose calculated gaps are under 0.1 eV, came within 13% of their measured conductivities. Cu, TiC and θ-TaN came within 15% of the lattice's part in published calculations that have that scattering, but W was 4 times as high. Al was about 2 to 3.5 times as high as published even without it. TiN, HfN, TaC and NbC, which were checked for their high values, were 4 to 9 times as high as published lattice parts.", "The strongest bonds set the cubic forces' share, which says little of a loosely held atom.", "The carriers' medians are weighted by the heat that each mode carries, and that of the free path needn't be the product of the other two. These medians follow whichever modes still carry the heat, so more scattering can raise them.", "Branches are counted from the lowest at each wavevector.", "The phonons' mesh has 1,331 wavevectors, and a listed mode's share of the heat is that of all its equivalent wavevectors together. The modes nearest Γ also stand for the longer waves that the mesh misses, so their shares, and those of the lowest frequencies, depend on the mesh.", "Tunnelling between branches is in the conductivity, and is left out of the shares of the heat and of the medians. Tunnelling isn't calculated again for any figure in grains, with one isotope or without four-phonon scattering.", "The grains' walls are taken to scatter every phonon.", "The heat capacity and the diffusivity too are the vibrations' alone.", "The supercells' electrons are smeared by 0.2 eV, which weakens any anomaly that comes from the Fermi surface.", "Wavevectors q are in the reciprocal axes of the conventional cell.", "The values leave out spin–orbit coupling.", "The remaining notes are on the crystal's structure and ground state.", "r²SCAN puts the magnetic metals Cr, Fe and Co too low in energy beside many of their compounds, so one that has been made can seem unstable, most of all where that element is among its competing phases.", "r²SCAN can give a metal moments that are too large, or that the real one lacks, and can choose the wrong order.", "r²SCAN's large moments on Cr made several metals' volumes over 5% too large in our tests."], "caution": "Some of these results are doubtful; see the notes after them.", "structure": {"cell": {"a": 4.815}, "sites": [["Cr", "6c", 0.25, 0, 0.5], ["Pt", "2a", 0, 0, 0]], "relaxed_in": "r²SCAN", "starting_structure": "a measured one from the Crystallography Open Database"}, "values": {"conductivity_W_per_m_K": 6.0, "isotopically_pure_conductivity_W_per_m_K": 6.1, "conductivity_in_100_nm_grains_W_per_m_K": 4.5, "lattice_thermal_diffusivity_mm2_per_s": 2.1, "isochoric_heat_capacity_MJ_per_m3_K": 2.92, "heat_carriers": {"median_free_path_nm": 21, "median_speed_km_per_s": 2.4, "median_lifetime_ps": 9.0, "percent_of_heat_capacity_that_carries_half_the_heat": 1.8}, "frequency_below_which_heat_is_carried_cm-1": {"50%": 71, "90%": 226}, "percent_of_heat_by_frequency_cm-1": {"0 to 25": 9, "25 to 50": 19, "50 to 75": 23, "75 to 100": 19, "100 to 125": 3, "125 to 150": 0, "150 to 175": 3, "175 to 200": 5, "200 to 225": 8, "225 to 250": 8, "over 250": 2}, "percent_of_heat_by_branch": {"1": 23, "2": 20, "3": 25, "4": 3, "5": 2, "6": 1, "7 to 24": 26}, "modes_that_carry_the_most_heat": [{"branch": 3, "at": "q = (1/11, 1/11, 0)", "equivalent_wavevectors": 12, "frequency_cm-1": 42, "speed_km_per_s": 4.5, "lifetime_ps": 22, "percent_of_heat": 4.3}, {"branch": 3, "at": "q = (1/11, 0, 0)", "equivalent_wavevectors": 6, "frequency_cm-1": 32, "speed_km_per_s": 5.0, "lifetime_ps": 26, "percent_of_heat": 3.5}, {"branch": 1, "at": "q = (1/11, 0, 0)", "equivalent_wavevectors": 6, "frequency_cm-1": 17, "speed_km_per_s": 2.7, "lifetime_ps": 81, "percent_of_heat": 3.2}, {"branch": 2, "at": "q = (1/11, 0, 0)", "equivalent_wavevectors": 6, "frequency_cm-1": 17, "speed_km_per_s": 2.7, "lifetime_ps": 81, "percent_of_heat": 3.2}, {"branch": 3, "at": "q = (2/11, 1/11, 0)", "equivalent_wavevectors": 24, "frequency_cm-1": 66, "speed_km_per_s": 4.1, "lifetime_ps": 13, "percent_of_heat": 3.1}, {"branch": 3, "at": "q = (1/11, 1/11, 1/11)", "equivalent_wavevectors": 8, "frequency_cm-1": 50, "speed_km_per_s": 4.3, "lifetime_ps": 28, "percent_of_heat": 2.9}, {"branch": 3, "at": "q = (2/11, 1/11, 1/11)", "equivalent_wavevectors": 24, "frequency_cm-1": 70, "speed_km_per_s": 3.9, "lifetime_ps": 13, "percent_of_heat": 2.8}, {"branch": 1, "at": "q = (1/11, 1/11, 0)", "equivalent_wavevectors": 12, "frequency_cm-1": 24, "speed_km_per_s": 2.7, "lifetime_ps": 39, "percent_of_heat": 2.7}], "heat_capacity_weighted_anharmonic_linewidth_percent_of_frequency": 1.0, "cubic_forces_at_classical_thermal_displacements_percent_of_harmonic": 20, "four_phonon_percent_of_heat_carrying_phonons_scattering": 10, "tunnelling_percent_of_conductivity": 5}, "ground_state": {"method": "r²SCAN", "program": "dft", "energy_above_hull_meV_per_atom": 93, "magnetic_order": "antiferromagnetic"}, "notes_on_the_results": {"notes": ["Its phonons live so long that scattering by electrons, which is left out, may well dominate. So the conductivity may be several times too high, and fall too fast with temperature.", "The forces are those of the antiferromagnetic state that was calculated, at 0 K. Its spins then have less symmetry than the crystal, so the fit averages the force constants over their domains, and misses the harmonic forces by 10.0%. Heat that the spins carry is left out, and so is their scattering of phonons. That scattering would lower the lattice's part, above all where the spins are disordered.", "The conductivity would be 12% higher without four-phonon scattering, and 1% lower in the relaxation-time approximation.", "Our own correction for the longest sound waves, which phono3py's mesh samples poorly, gives 9% of the conductivity.", "A separate calculation of its harmonic spectrum, by frozen waves, found no imaginary mode at its own wavevectors.", "The remaining notes are on the crystal's structure and ground state.", "Its volume ends 7% larger than in the measured structure from which it began, which is beyond the usual error.", "In its magnetic order, a distortion strains the crystal by up to 0.5% and shifts atoms by up to 0.02 Å, which is averaged out in the structure that is given."]}, "run_times": {"this_property": ["Drawing of randomly displaced supercells: 1 s on 4 vCPUs (AMD EPYC).", "r²SCAN single point, 66 runs (spin-polarised): from 33 s (24 atoms, 48 k-points) to 2.2 min (40 atoms, 98 k-points) on 16 vCPUs, summing to 69 min.", "phono3py and FourPhonon, phonon Boltzmann transport with three-phonon scattering and randomly sampled four-phonon processes, after a fit of force constants to given forces (8 atoms, 1,331 three-phonon q-points): 69 s on 16 vCPUs (AMD EPYC).", "Together these used 19 vCPU-hours."]}}